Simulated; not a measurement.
{"formula": "Fe3P", "space_group": "I-4", "property": "the elastic constants, and the bulk, shear and Young's moduli, in a hybrid", "method": {"name": "small strains in a hybrid, starting from the crystal as relaxed in B3LYP", "program": "dft", "run_in": "B3LYP", "as_run": ["There are no reliable elastic constants in B3LYP. By its stresses some strain costs next to nothing, or lowers the energy. That shows little in a magnet with next to no gap, since in our tests of HSE06 this calculation made 3 of 14 such crystals seem unstable, bcc Fe and fcc Ni among them."], "in_general": "The crystal is strained slightly along each independent direction, in the hybrid that relaxed it and its own magnetic order. Each cell's atoms are relaxed on a coarse k-mesh, and r²SCAN's change of stress on a fine one corrects for that, except in a magnetic or correlated insulator, or where a strain nearly closes r²SCAN's gap. The moduli are Hill's means at 0 K. The DFT code relaxes the crystal and each strained cell's atoms, and gives the stresses. Our own scripts combine them and fit the constants.", "caveats": ["Those differ slightly, which adds to the error of any difference between the runs, and can by itself fail a check."]}, "caution": "Some of these results are doubtful; see the notes after them.", "structure": {"cell": {"a": 9.319, "c": 4.729}, "sites": [["Fe", "8g", 0.0385, 0.1471, 0.2344], ["Fe", "8g", 0.0777, 0.6026, 0.0144], ["Fe", "8g", 0.1546, 0.7085, 0.465], ["P", "8g", 0.0526, 0.2061, 0.7383]], "relaxed_in": "B3LYP", "starting_structure": "a calculated one from the Materials Project"}, "values": {"bulk_modulus_in_GPa": null, "shear_modulus_in_GPa": null, "Young's_modulus_in_GPa": null}, "notes_on_the_results": {"notes": ["There are no reliable elastic constants in B3LYP. By its stresses some strain costs next to nothing, or lowers the energy. That shows little in a magnet with next to no gap, since in our tests of HSE06 this calculation made 3 of 14 such crystals seem unstable, bcc Fe and fcc Ni among them.", "A linear fit to the stresses all the same gives, in GPa, C₁₁ = 130, C₁₂ = 157, C₁₃ = 60.1, C₃₃ = 175, C₄₄ = 44.4, C₆₆ = 73.5, C₁₆ = −22.0 (atoms relaxed under strains of about 2%, x along a and y in the plane of a and b). By those the crystal would be mechanically unstable. These numbers may be far off, and don't count as results."]}, "run_times": {"this_calculation": ["r²SCAN relaxation in a fixed cell for the elastic constants, 5 runs (32 atoms, 250 k-points, spin-polarised): from 22 min (7 steps) to 3.6 h (8 steps) on 16 vCPUs, summing to 6.7 h.", "B3LYP relaxation in a fixed cell for the elastic constants, 4 runs (32 atoms, 8 k-points, spin-polarised): from 55 min to 3.3 h (both of those: 9 steps) on 16 vCPUs, summing to 8.4 h.", "B3LYP relaxation in a fixed cell for the elastic constants (32 atoms, 8 k-points, spin-polarised, 8 steps): 16 min on 16 vCPUs (Intel Xeon).", "r²SCAN single point for the elastic constants, 7 runs (32 atoms, spin-polarised): from 33 s (8 k-points) to 55 s (12 k-points) on 4 vCPUs (Intel Xeon), summing to 5.1 min.", "r²SCAN single point for the elastic constants, 2 runs (32 atoms, 12 k-points, spin-polarised): 1.8 min each on 16 vCPUs (Intel Xeon).", "r²SCAN single point for the elastic constants, 5 runs (32 atoms, 250 k-points, spin-polarised): 5.4 to 33 min each on 16 vCPUs (Intel Xeon), summing to 97 min.", "B3LYP single point for the elastic constants, 3 runs (32 atoms, 12 k-points, spin-polarised): 20 to 29 min each on 32 vCPUs (Intel Xeon), summing to 77 min.", "B3LYP single point for the elastic constants (32 atoms, 12 k-points, spin-polarised): 5.4 min on 32 vCPUs (Intel Xeon).", "Together these used 316 vCPU-hours."]}}